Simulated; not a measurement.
{"formula": "Ba2AgO3", "space_group": "Immm", "property": "band gap", "method": {"name": "HSE06, without phonons or spin–orbit coupling", "program": "dft", "known_error": "We have no test on such magnets, and in our tests on 44 magnetic insulators of 3d metals HSE06 missed the measured gap by 0.7 eV on average."}, "notes": ["Whether the gap is direct is judged in the zone of the magnetic cell, which is twice as large as the crystal's primitive cell and folds its bands.", "The remaining notes are on the crystal's structure and ground state.", "r²SCAN can choose the wrong magnetic order, or give one to a crystal that really has none."], "values": {"band_gap_eV": 1.25, "gap_type": "indirect", "least_direct_gap_eV": 1.31, "sizes_of_the_largest_moments_within_atomic_spheres_μB": {"Ag": 0.28, "O": 0.1}}, "structure": {"cell": {"a": 3.748, "b": 4.305, "c": 13.519}, "sites": [["Ag", "2a", 0, 0, 0], ["Ba", "4i", 0, 0, 0.3527], ["O", "2d", 0.5, 0, 0.5], ["O", "4i", 0, 0, 0.1577]], "relaxed_in": "r²SCAN", "starting_structure": "a calculated one, made by putting other elements into a structure from the Materials Project or the Crystallography Open Database and relaxing it with the learned potential PET-OMat"}, "ground_state": {"method": "r²SCAN", "program": "dft", "energy_above_hull_meV_per_atom": 0, "band_gap_eV": 0.2, "magnetic_order": "antiferromagnetic"}, "run_times": {"this_property": ["HSE06 single point with band energies, 2 runs (12 atoms, 32 k-points, spin-polarised): 33 s (bands at 5 k-points) and 35 s (bands at 4 k-points) on 16 vCPUs (AMD EPYC)."]}}